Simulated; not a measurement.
{"formula": "AgIO3", "space_group": "Pbca", "property": "Bader charges", "method": {"name": "r²SCAN+rVV10, with Bader's analysis of the density", "program": "our DFT code", "known_error": "In our tests on over 100 crystals, our DFT code's and VASP's mean charges of an element differed by 0.01 e in the median, and by about 0.3 e at most, in perchlorates, where our DFT code's match a calculation with all the electrons."}, "notes": ["A Bader charge is not an oxidation state: in a salt it's usually smaller, and in an alloy it also counts how the atoms share the space.", "Our own script averages the atoms' charges, and gives any maximum of the density on a bond between two like atoms of a non-metal or metalloid to those atoms.", "The values leave out spin–orbit coupling.", "The remaining notes are on the crystal's structure and ground state.", "r²SCAN+rVV10 puts Cu's and Ag's filled d levels too high, so such a compound's gap is typically 0.8 to 1.5 eV too narrow, and can close."], "values": {"mean_charges_e": {"Ag": 0.7, "I": 2.68, "O": -1.13}, "mean_basin_volumes_Å3": {"Ag": 17.2, "I": 15.5, "O": 13.5}}, "structure": {"cell": {"a": 5.694, "b": 5.985, "c": 17.158}, "sites": [["Ag", "8c", 0.0228, 0.21, 0.0373], ["I", "8c", 0.0089, 0.1841, 0.3347], ["O", "8c", 0.1352, 0.0914, 0.428], ["O", "8c", 0.1554, 0.5846, 0.6198], ["O", "8c", 0.2538, 0.1625, 0.7921]], "relaxed_in": "r²SCAN+rVV10", "starting_structure": "a calculated one from the Materials Project"}, "ground_state": {"method": "r²SCAN+rVV10", "program": "our DFT code", "energy_above_hull_meV_per_atom": 0, "magnetic_order": "none"}, "run_times": {"this_property": ["Our DFT code, r²SCAN+rVV10 single point with Bader charges (40 atoms, 80 k-points): 35 s on 16 vCPUs (Intel Xeon)."]}}